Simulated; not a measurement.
{"formula": "BaLaBiCuO5", "space_group": "P4mm", "property": "magnetic ground state among collinear orders", "method": {"name": "r²SCAN+U (U = 3 eV on Cu)", "program": "dft", "known_error": "It can choose the wrong order, or give one to a crystal that really has none, and on three antiferromagnets of divalent Cu in our tests, r²SCAN with a U made the strongest coupling 1.3 to 1.9 times the measured one. Its competing phases and elements may have used any of our builds. Put on one zero, their energies agreed within 0.13 meV per atom in nine of ten, but about one magnetic run in fifty ended in another state."}, "notes": ["The moments are spins alone, and a site's is that within a sphere whose radius is about 0.4 of its atom's shortest bond.", "The values with spin–orbit coupling rest on a further run, with no atom moved and the spins started along c. All the others leave it out.", "In our tests on ten oxides and oxychlorides of divalent Cu, the gap in r²SCAN with a U missed measured ones by 0.4 eV on average, and was from 1.0 too narrow to 0.4 too wide.", "Where Cu is beyond divalent, the gap and the moments can be false: r²SCAN with a U gave both to LaCuO₃, whose films are paramagnetic metals (Wang et al., arXiv:2504.07369, 2025)."], "caution": "Some of these results are doubtful; see the notes after them.", "structure": {"cell": {"a": 4.001, "c": 9.112}, "sites": [["Ba", "1a", 0, 0, 0], ["La", "1a", 0, 0, 0.3963], ["Bi", "1b", 0.5, 0.5, 0.673], ["Cu", "1b", 0.5, 0.5, 0.1936], ["O", "1b", 0.5, 0.5, 0.9348], ["O", "2c", 0.5, 0, 0.2195], ["O", "2c", 0.5, 0, 0.5579]], "relaxed_in": "r²SCAN+U (U = 3 eV on Cu)", "starting_structure": "a calculated one from the Alexandria database"}, "values": {"magnetic_order": "antiferromagnetic", "kind_of_order_is_decided_in_this_method": true, "net_moment_μB_per_formula_unit": 0.0, "site_moments_μB": {"Cu": [0.59, -0.59]}, "with_spin_orbit": {"sizes_of_spin_moments_μB": {"Cu": 0.59}}, "without_it_on_the_same_k_points": {"sizes_of_spin_moments_μB": {"Cu": 0.59}}, "list_of_orders": [{"order": "the ground state's order (spins opposed in all of the Cu–Cu pairs at 4.01 Å and all at 9.10 Å)", "energy_meV_per_magnetic_atom": -144}, {"order": "spins opposed in all of the Cu–Cu pairs at 4.01 Å and none at 9.10 Å", "energy_meV_per_magnetic_atom": -144}, {"order": "spins opposed in half of the Cu–Cu pairs at 4.01 Å and none at 9.10 Å", "energy_meV_per_magnetic_atom": -83}, {"order": "spins opposed in half of the Cu–Cu pairs at 4.01 Å and all at 9.10 Å", "energy_meV_per_magnetic_atom": -83}, {"order": "parallel spins", "energy_meV_per_magnetic_atom": 0}]}, "ground_state": {"method": "r²SCAN+U", "program": "dft", "energy_above_hull_meV_per_atom": 83}, "notes_on_the_results": {"notes": ["By their coarse meshes of k-points, the list's energies can be several meV off.", "Spins are opposed in all of the Cu–Cu pairs at 4.00 Å and in none at 5.66 Å. The spins form alternating (111) layers, 2.7 Å apart. The pairs that O bridges at over 140° are Cu–O–Cu at 4.00 Å (167°), all opposed.", "This is the lowest state found from seven collinear starts. The list's distances and energies, per Cu, are from rougher runs with fewer k-points, on the structure relaxed from parallel spins. With the two compared states relaxed and with the full k-points, this state lies 147 meV per Cu below parallel spins. The list leaves out further states, from −0.1 up. In the list, the state at 0 is a metal.", "The electrons with a U may settle in several states, and this is the lowest that a search found in this cell."]}}